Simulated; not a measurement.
{"formula": "RbTlMnCl4", "space_group": "P2_1/m", "property": "orbital make-up of the electronic states", "method": {"name": "r²SCAN+U+rVV10 (U = 1.7 eV on Mn), with Löwdin's projections of the states", "program": "our DFT code", "known_error": "In our tests on eleven compounds of Cr to Ni, VASP's U, which acts on other orbitals than our DFT code's, gave the d states 1 to 9 points more of the valence edge, in one made the lowest empty state another band's, and moved the d states' centre up by up to 0.4 eV and the anion's p down by up to 0.6 in the five where those were compared, while another choice of orbitals often changes a share by 10 to 60% of itself."}, "notes": ["Our DFT code projects the states on free atoms' orbitals, made orthogonal by Löwdin's method, and our own script averages over energy, so counts and shares are approximate.", "A shell's centre is the mean energy of the middle 80% of its filled states, over all its element's atoms, and its marks are the means around their 10% and 90% points. Its count includes its share of the bonds, so a formally empty shell has one too.", "Energies are from the valence-band top, and states are counted down to −12 eV, or −17 for Rb 4p, Tl 6s, Tl 6p and Cl 3p. A shell may have gaps between its marks, so its centre is a mean and needn't be a level. Weight in a distant band can pull a mark far out, and the centre too.", "The U lowers the filled states of the shell that it acts on and raises the empty ones, so these figures depend on its size.", "The shares of the highest filled and the lowest empty state are means over any states that are degenerate with them. Those within 0.3 eV can differ, since a flatter band nearby can outweigh that state.", "The rest of the states lies in shells that aren't named, such as most elements' outer s, or in no orbital, as between the atoms. Most metals' empty p shells aren't projected on, so their neighbours' counts and shares take in part of that weight.", "These states are calculated without spin–orbit coupling, which would split Rb 4p and Tl 6p.", "The remaining notes are on the crystal's structure and ground state.", "In our tests on five chlorides and bromides, the gap in r²SCAN with a U was up to 1.5 eV too narrow.", "With spin–orbit coupling a gap in r²SCAN+U+rVV10 is usually too narrow, so it needn't be nearer the real one than the gap without.", "r²SCAN+U+rVV10 can choose the wrong magnetic order, or give one to a crystal that really has none."], "structure": {"cell": {"a": 6.902, "b": 7.024, "c": 9.104, "beta": 110.13}, "sites": [["Rb", "2e", 0.1921, 0.25, 0.0327], ["Tl", "2e", 0.3015, 0.25, 0.5825], ["Mn", "2e", 0.7949, 0.25, 0.2284], ["Cl", "2e", 0.5628, 0.25, 0.3634], ["Cl", "2e", 0.6356, 0.25, 0.952], ["Cl", "4f", -0.0279, 0.4932, 0.7087]], "relaxed_in": "r²SCAN+U+rVV10 (U = 1.7 eV on Mn)", "starting_structure": "a calculated one from the Alexandria database"}, "values": {"filled_shells": {"Rb 4p": {"electrons_per_atom": 6.0, "centre_eV": -9.22, "lower_mark_eV": -9.3, "upper_mark_eV": -9.1}, "Tl 6s": {"electrons_per_atom": 2.0, "centre_eV": -3.04, "lower_mark_eV": -4.4, "upper_mark_eV": -0.5}, "Tl 6p": {"electrons_per_atom": 0.7, "centre_eV": null, "lower_mark_eV": null, "upper_mark_eV": -1.1}, "Mn 3d": {"electrons_per_atom": 5.2, "centre_eV": -2.38, "lower_mark_eV": -3.6, "upper_mark_eV": -0.2}, "Cl 3p": {"electrons_per_atom": 5.6, "centre_eV": -1.82, "lower_mark_eV": -3.4, "upper_mark_eV": -0.6}}, "shares_within_0.3_eV_of_the_valence_band_top_percent": {"Cl 3p": 64, "Mn 3d": 29, "Tl 6s": 5, "the rest": 2}, "shares_within_0.3_eV_of_the_conduction_band_bottom_percent": {"Tl 6p": 49, "Mn 3d": 27, "Cl 3p": 6, "the rest": 18}, "shares_of_the_highest_filled_state_percent": {"Cl 3p": 64, "Mn 3d": 26, "Tl 6s": 9, "the rest": 1}, "shares_of_the_lowest_empty_state_percent": {"Tl 6p": 53, "Mn 3d": 7, "Cl 3p": 4, "Tl 6s": 1, "the rest": 35}}, "ground_state": {"method": "r²SCAN+U+rVV10", "program": "our DFT code", "energy_above_hull_meV_per_atom": 59, "magnetic_order": "antiferromagnetic"}, "notes_on_the_results": {"notes": ["Part of Tl 6p lies far down, among the s bands, which pull its lower mark down to −14.2 eV, and can pull its centre too, which comes out at −4.64 eV, so neither is given as a value.", "The highest energy at which Rb 4p holds most of the states is −9.12 eV, and the next band begins 4.65 eV above that."]}, "run_times": {"this_property": ["Our DFT code, r²SCAN+U+rVV10 single point with density of states (28 atoms, 3×3×3 k-mesh, 252-point k-mesh for the density of states, spin-polarised): 9.4 min on 16 vCPUs (Intel Xeon)."]}}